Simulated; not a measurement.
{"material": "amorphous Si₈₉B₁₁ at 2.267 g/cm³", "nominal_atomic_percent": {"B": 11.0, "Si": 89.0}, "how_its_cells_were_made": "Learned potentials (NEPs) cooled 6 melts of about 100 atoms (starting temperature 2300 to 2800 K) at 4.9 to 370 K/ps, at the stated density. Of several coolings of each, the amorphous one of lowest energy was annealed by the learned potential PET-MAD. The amorphous ones were 5 from NEP89 and 1 from the NEP fitted to PBEsol. VASP, in r²SCAN+rVV10 without spin, then relaxed each glass's atoms at 0 K. Springs hindered gas molecules from forming while it was hot. The density is an input. So fast a quench leaves far more dangling bonds than a real film has, and the composition may really crystallise or unmix.", "cell": "Number 4 of 6. One cell's values scatter about the glass's.", "atoms_in_the_cell": {"B": 10, "Si": 87}, "structure": {"method": "A learned potential's quench, last relaxed in r²SCAN+rVV10 by our DFT code.", "cubic_cell_side_angstrom": 12.318, "positions_angstrom": {"B": [[9.89, 2.75, 3.93], [11.67, 3.05, 0.96], [1.85, 7.34, 8.49], [12.07, 3.85, 2.42], [9.25, 6.35, 1.77], [9.17, 2.89, 2.43], [10.91, 2.46, 2.46], [7.85, 3.18, 1.53], [1.12, 3.43, 1.5], [3.33, 11.21, 6.59]], "Si": [[0.38, 11.79, 0.54], [4.02, 7.48, 2.42], [4.17, 3.81, 11.84], [0.44, 7.13, 2.33], [6.31, 2.28, 2.53], [0.03, 8.07, 8.83], [10.75, 6.41, 8.22], [2.15, 0.33, 3.67], [1.59, 5.53, 9.37], [5.37, 6.96, 9.41], [6.12, 1.96, 7.76], [4.52, 2.23, 5.97], [1.02, 7.99, 0.26], [12.31, 3.77, 9.55], [11.05, 5.6, 2.21], [3.31, 4.32, 8.33], [2.19, 6.35, 11.47], [11.45, 3.97, 4.32], [10.91, 0.88, 3.68], [11.98, 6.01, 5.83], [1.3, 11.52, 6.92], [8.4, 6.33, 5.46], [0.39, 0.61, 5.18], [5.76, 0.07, 3.26], [2.38, 5.96, 2.91], [5.84, 6.68, 0.97], [9.63, 11.51, 2.7], [3.26, 7.8, 9.87], [4.35, 11.28, 8.4], [10.26, 9.46, 3.8], [6.13, 1.03, 11.63], [9.72, 1.52, 11.11], [9.2, 6.93, 12.15], [10.95, 3.04, 7.75], [3.51, 2.63, 9.91], [2.07, 5.68, 5.29], [4.12, 9.37, 6.2], [8.17, 8.84, 11.18], [5.8, 6.6, 5.56], [7.79, 10.98, 6.21], [2.46, 4.75, 0.86], [2.84, 9.19, 1.28], [4.51, 2.12, 1.08], [0.51, 8.28, 5.68], [5.26, 12.06, 0.98], [6.53, 8.92, 0.61], [7.56, 5.21, 1.91], [8.46, 2.41, 5.29], [6.7, 5.17, 4.1], [8.99, 4.21, 6.72], [4.55, 10.11, 0.0], [8.88, 7.59, 3.35], [1.3, 1.95, 10.2], [0.88, 1.73, 0.21], [8.95, 7.69, 7.34], [11.85, 9.89, 7.32], [0.2, 9.11, 3.55], [10.07, 10.25, 11.0], [2.53, 3.58, 6.29], [10.82, 11.43, 9.01], [5.28, 5.51, 7.63], [5.06, 0.92, 9.53], [0.72, 12.25, 9.12], [10.31, 11.91, 0.31], [2.55, 7.62, 6.63], [7.58, 11.15, 3.83], [7.81, 2.61, 11.9], [7.09, 4.08, 8.15], [9.71, 1.14, 8.66], [0.31, 2.77, 6.01], [2.4, 1.97, 2.03], [8.04, 0.85, 7.0], [4.03, 0.11, 5.03], [7.62, 4.44, 10.44], [1.48, 10.75, 2.42], [1.27, 10.79, 10.85], [6.1, 9.9, 7.56], [3.46, 10.09, 10.27], [5.7, 5.53, 11.25], [10.91, 3.58, 11.45], [6.28, 3.04, 4.68], [9.76, 9.66, 6.16], [7.24, 8.34, 8.98], [7.03, 9.06, 3.01], [5.12, 8.44, 4.26], [12.04, 9.01, 10.95], [9.8, 5.43, 10.48]]}}, "density": {"method": "It's an input.", "g_per_cm3": 2.27}, "pressure": {"method": "The static pressure at that density, in r²SCAN+rVV10 by our DFT code.", "known_error": "It was within 1.5 GPa of VASP's in 19 films. It depends on the quench, and isn't a prediction of a deposited film's stress.", "gpa": -1.3}, "thermal_conductivity": {"method": "Calculated by the harmonic theory of Allen and Feldman, in r²SCAN+rVV10 without spin, by our plane-wave PAW DFT code. That relaxed the cell's atoms again at its volume, to 0.003 eV/Å, and found its force constants by perturbation theory, at 500 eV and the k-point (¼, ¼, ¼). They were interpolated to 4×4×4 wavevectors. The long-ranged forces of the Born charges are left out in this cell, where the filled and empty levels at that k-point, which may be a defect's, lie within 0.5 eV, and the levels there are smeared by 0.05 eV. A mode's diffusivity sums its couplings to the others by the heat flux, and we gave that sum's delta function a Gaussian's standard deviation of 1.2 meV, which is four spacings of the lower half of the modes. The modes have Bose–Einstein statistics, and the structure is frozen at every temperature. Anharmonicity, the long free paths of sound waves, any electrons' heat and a film's interfaces are left out.", "known_error": "It failed its check, and can read far too low. For 17 films of silicon nitride, silicon and carbon at room temperature, it gave a median 0.7 of the measured value, and 0.4 to 1.0 for eight in ten. It told them apart no better than one constant does. Hydrogenated silicon came out at a third of the measured value, and a bulk diamond-like carbon at under a tenth. Three carbon films read 0.8 to 1.5 at room temperature, and 0.4 to 0.9 at 100 K.", "cautions": ["Some of these results are doubtful; see the notes after them."], "at_300_k_w_per_m_k": 0.791, "along_x_y_and_z_at_300_k_w_per_m_k": [0.735, 0.73, 0.91], "by_temperature_w_per_m_k": {"100 K": 0.478, "150 K": 0.629, "200 K": 0.712, "250 K": 0.761, "300 K": 0.791, "400 K": 0.825, "500 K": 0.841, "600 K": 0.85}, "notes_on_the_results": {"cautions": ["In this cell, halving or doubling the Gaussian changes the value at 300 K by 13%.", "In this cell, halving or doubling the Gaussian changes the value at 100 K by 19%."]}}, "run_times": ["r²SCAN+rVV10 relaxation, perturbation theory and Allen–Feldman sums in our DFT code (97 atoms): 599 s on 16 vCPUs (AMD EPYC)."]}